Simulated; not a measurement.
{"formula": "AlAsTe", "space_group": "Pca2_1", "property": "spin–orbit splittings at the band edges", "method": {"name": "r²SCAN with spin–orbit coupling", "program": "dft", "known_error": "In our tests on 11 semiconductors with no atom heavier than tellurium, r²SCAN's split-off energies were typically 5% under the measured ones (in Carrier and Wei, arXiv:cond-mat/0403409), while its gaps are usually too narrow, and its spin splittings have had only one test against measurement (Sakano et al., arXiv:1205.3005)."}, "notes": ["The bands, and so the gap, were made self-consistent with spin–orbit coupling, with no atom moved.", "Coordinates of k are in the reciprocal axes of the conventional cell."], "caution": "The crystal's structure or ground state is in some doubt; see the notes after the results.", "values": {"r²SCAN_gap_without_the_coupling_eV": 0.64, "r²SCAN_gap_with_the_coupling_eV": 0.61, "valence_top_at": "near k = (0.02, 0.5, 0)", "conduction_bottom_at": "near k = (0.48, 0.5, 0.48)", "valence_spin_splitting_meV": 17, "valence_spin_splitting_coefficient_α_eV_Å": 0.41, "conduction_spin_splitting_meV": 9}, "structure": {"cell": {"a": 6.513, "b": 6.558, "c": 6.497}, "sites": [["Al", "4a", 0.0191, 0.2137, 0], ["As", "4a", 0.1166, 0.1305, 0.3746], ["Te", "4a", 0.1126, 0.64, 0.1042]], "relaxed_in": "r²SCAN", "starting_structure": "a calculated one from the Alexandria database"}, "ground_state": {"method": "r²SCAN", "program": "dft", "energy_above_hull_meV_per_atom": 97, "magnetic_order": "none"}, "notes_on_the_results": {"notes": ["Without the coupling, neither edge is a threefold level that lies clear of the other bands, so no split-off energy is given.", "Spins at the valence edge: the band's two branches lie 17 meV apart. The edge lies 0.020 Å⁻¹ from the zone-boundary point k = (0, 0.5, 0), where time reversal makes them meet, and 5.0 meV higher than the band there. Near that point they part by 2αk, with a linear coefficient α of 0.41 eV Å along [1 0 0] and next to nothing across it. The spins keep mostly to one axis, along [0 1 0]. Their component along it makes up 99% of their squared length, with each direction of k weighted by its splitting squared. Rashba's pattern makes up 61% of the spins' squared length, with the same weights.", "Spins at the conduction edge: the band's two branches lie 8.7 meV apart. The edge lies 0.028 Å⁻¹ from the zone-boundary point k = (0.5, 0.5, 0.5), where time reversal makes them meet, and 3.5 meV lower than the band there. At that point the level is fourfold, or nearly, so no one linear coefficient describes it. In the directions that were tried, a step of 0.004 Å⁻¹ parts the two levels nearest the gap as an α of up to 0.23 eV Å would, which doesn't count.", "The remaining notes are on the crystal's structure and ground state.", "Without spin–orbit coupling, a narrow gap in r²SCAN of a compound of Sb, Te, Hg or Tl can be too wide as well as too narrow."]}, "run_times": {"this_property": ["r²SCAN+SOC single point with band energies (12 atoms, 54 k-points, with a search for the band edges over many further k-points): 47 s on 16 vCPUs (Intel Xeon)."]}}